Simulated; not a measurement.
{"formula": "GdRh", "space_group": "Pm-3m", "property": "relaxed structure and ground state", "method": {"name": "HSEsol", "program": "dft", "in_general": "The crystal is relaxed with density functional theory in a plane-wave PAW code, using HSEsol, a hybrid of PBEsol with a quarter of exact exchange at short range, with spin. DFT starts from a learned potential's guess (PET-MAD or PET-OMat) where that lies near the starting structure, and from the starting structure too where the guess goes far. A few collinear magnetic orders are tried wherever a moment survives, and the relaxation keeps the starting symmetry unless such an order lowers it. All this is at 0 K, for perfectly ordered crystals, without zero-point energy, spin–orbit coupling, a Hubbard U or long-range dispersion forces. Here r²SCAN relaxes each crystal first and searches its magnetic orders. HSEsol then relaxes it again on a coarser k-mesh, and its energy is corrected to the usual mesh by the change that r²SCAN shows between the two. In HSE06, where we tested it, that leaves an error of about 2 meV per atom in an insulator, and up to 20 in a metal. Where both functionals give a crystal no moments and a gap of over 0.15 eV, and r²SCAN shows that the coarser mesh displaces its structure, that is corrected in the same way.", "caveats": ["In a magnetic alloy or element, HSEsol has several states of the d orbitals, and one of lower symmetry may lie below this one. In our tests in HSE06 one did in four of eight such metals, by 0.04 to 0.21 eV per atom. Opposed spins can themselves lower the symmetry and reach such a state, so the difference between the two orders may be off by as much.", "HSEsol keeps HSE06's screening length, which HSE06's authors chose partly by its agreement with 13 solids' measured band gaps."]}, "notes": ["In a magnetic alloy or element, HSEsol has several states of the d orbitals, and one of lower symmetry may lie below this one. In our tests in HSE06 one did in four of eight such metals, by 0.04 to 0.21 eV per atom. Opposed spins can themselves lower the symmetry and reach such a state, so the difference between the two orders may be off by as much.", "HSEsol began from r²SCAN's result, and ran on a coarser k-mesh. Its energy is corrected to the usual mesh by the change that r²SCAN shows between the two, which in a metal leaves it uncertain by 5 to 20 meV per atom."], "values": {"volume_Å3_per_atom": 19.96, "density_g_per_cm3": 10.82, "formation_energy_eV_per_atom": -0.883, "band_gap_eV": 0.0, "magnetic_order": "ferromagnetic", "net_spin_moment_μB_per_formula_unit": 6.9, "largest_atomic_spin_moment_μB": 7.1}, "structure": {"cell": {"a": 3.418}, "sites": [["Gd", "1a", 0, 0, 0], ["Rh", "1b", 0.5, 0.5, 0.5]], "relaxed_in": "HSEsol", "starting_structure": "a measured one from the Crystallography Open Database", "before_relaxation": {"space_group": "Pm-3m", "cell": {"a": 3.435}, "sites": [["Gd", "1a", 0, 0, 0], ["Rh", "1b", 0.5, 0.5, 0.5]]}}, "measured": ["Measured at an unlisted temperature: a = 3.435 Å (Zeitschrift für Metallkunde 64, 197, 1973; COD 1523669). The relaxed volume is 1.5% smaller."], "notes_on_the_results": {"notes": ["Relaxed GdRh: space group Pm-3m, 2 atoms in the primitive cell, 19.96 Å³ per atom, 10.82 g/cm³", "Neighbours: Gd has 8 Rh at 2.96 Å and 6 Gd at 3.42 Å. Rh has 8 Gd at 2.96 Å and 6 Rh at 3.42 Å.", "Formation energy: −0.883 eV per atom, from ferromagnetic hcp Gd (space group P6_3/mmc) and fcc Rh (space group Fm-3m).", "Magnetism: ferromagnetic, with a net moment of 6.90 μB per formula unit (μ₀M = 2.014 T). The moments within atomic spheres, whose radii are about 0.4 of each atom's shortest bond and so grow with it, are Gd 7.10, Rh −0.42 μB. The opposed moments on Rh are too small to count in the order's name, and over 0.5 μB they would make it ferrimagnetic. r²SCAN searched the magnetic orders from ten collinear starts, and its best with opposed spins was then relaxed in HSEsol too. In HSEsol that lies 9.1 meV per Gd above parallel spins, give or take 40 on these k-meshes, which is too little to rank them. In r²SCAN itself, the best order with opposed spins lies 12.2 meV per Gd above parallel spins.", "r²SCAN had relaxed the crystal to 20.48 Å³ per atom.", "Band gap (HSEsol): none, so it is a metal."]}, "run_times": {"this_calculation": ["r²SCAN single point, 16 runs (spin-polarised): from 3 s (2 atoms, 256 k-points) to 83 s (8 atoms, 432 k-points, light settings) on 4 vCPUs (AMD EPYC), summing to 7.1 min.", "r²SCAN single point (8 atoms, 432 k-points, spin-polarised, light settings): 44 s on 16 vCPUs (Intel Xeon).", "r²SCAN relaxation, 2 runs (2 atoms, spin-polarised): 17 s (2,000 k-points, 4 steps) and 22 s (5,324 k-points, 2 steps) on 4 vCPUs (AMD EPYC).", "r²SCAN relaxation (4 atoms, 2,662 k-points, spin-polarised, 6 steps): 56 s on 16 vCPUs (AMD EPYC).", "HSEsol single point, 4 runs (spin-polarised): from 45 s (2 atoms, 1,024 k-points) to 2.7 min (4 atoms, 512 k-points) on 16 vCPUs, summing to 6.7 min.", "PBEsol+U single point, 4 runs (spin-polarised): from 2 s (2 atoms, 54 k-points) to 3 s (4 atoms, 45 k-points) on 4 vCPUs (AMD EPYC), summing to 9 s.", "PBEsol+U search for the lowest filling of the orbitals, 2 runs (spin-polarised, light settings): 1 s (2 atoms, 54 k-points) and 2 s (4 atoms, 45 k-points) on 4 vCPUs (AMD EPYC).", "HSEsol relaxation, 2 runs (spin-polarised, 5 steps): 3.7 min (2 atoms, 1,024 k-points) and 15 min (4 atoms, 512 k-points) on 16 vCPUs.", "Together these used 7.8 vCPU-hours."]}}